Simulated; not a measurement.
{"formula": "CrMnPt6", "space_group": "P-6m2", "property": "Bader charges", "method": {"name": "r²SCAN, with Bader's analysis of the density", "program": "our DFT code", "known_error": "In our tests on over 100 crystals, our DFT code's and VASP's mean charges of an element differed by 0.01 e in the median, and by about 0.3 e at most, in perchlorates, where our DFT code's match a calculation with all the electrons."}, "notes": ["A Bader charge is not an oxidation state: in a salt it's usually smaller, and in an alloy it also counts how the atoms share the space.", "Our own script averages the atoms' charges, and gives any maximum of the density on a bond between two like atoms of a non-metal or metalloid to those atoms.", "Electrons between the atoms, as in an electride, count as an atom's unless the density has a maximum there.", "The values leave out spin–orbit coupling.", "The remaining notes are on the crystal's structure and ground state.", "r²SCAN puts the magnetic metals Cr, Fe and Co too low in energy beside many of their compounds, so one that has been made can seem unstable, most of all where that element is among its competing phases.", "r²SCAN can give a metal moments that are too large, or that the real one lacks, and can choose the wrong order."], "caution": "The crystal's structure or ground state is in some doubt; see the notes after the results.", "values": {"mean_charges_e": {"Cr": 1.18, "Mn": 1.13, "Pt": -0.38}, "mean_basin_volumes_Å3": {"Cr": 9.5, "Mn": 9.6, "Pt": 16.8}}, "structure": {"cell": {"a": 5.493, "c": 4.589}, "sites": [["Cr", "1a", 0, 0, 0], ["Mn", "1d", "1/3", "2/3", 0.5], ["Pt", "3j", 0.5006, 0.4994, 0], ["Pt", "3k", 0.8344, 0.1656, 0.5]], "relaxed_in": "r²SCAN", "starting_structure": "a calculated one from the Open Quantum Materials Database"}, "ground_state": {"method": "r²SCAN", "program": "our DFT code", "energy_above_hull_meV_per_atom": 72, "magnetic_order": "antiferromagnetic"}, "notes_on_the_results": {"notes": ["The remaining notes are on the crystal's structure and ground state.", "Another structure of this formula, one from the Materials Project in space group P4/mmm, lies 67 meV per atom below the crystal."]}, "run_times": {"this_property": ["Our DFT code, r²SCAN single point with Bader charges (32 atoms, 300 k-points, spin-polarised): 16 min on 16 vCPUs (Intel Xeon)."]}}